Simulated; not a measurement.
{"material": "amorphous Hf₅₈Si₄₂ oxynitride with 6% N", "family": "amorphous high-κ oxides", "design": {"base": "Hf", "second": "Si", "second_percent": 42, "third": null, "third_percent": 0, "fourth": null, "fourth_percent": 0, "nitrogen": 6}, "nominal_atomic_percent": {"Hf": 19.72, "N": 3.96, "O": 62.05, "Si": 14.28}, "method": "One cell of this glass, which learned potentials quenched from the melt and DFT then relaxed. One cell's values scatter about the glass's. Springs kept the hot anions from pairing. So fast a quench leaves more disorder than a real glass has, and the composition may really crystallise or unmix. VASP then calculated the cells in r²SCAN+rVV10 at one k-point, without spin. A cell counts as relaxed if no force is over 0.15 eV/Å. A learned potential proposes how the ions follow a strain or a field, and directions in which it slides are pinned. That can leave one cell's modulus a fifth too high. The moduli are Voigt's averages, an upper bound. Neighbours are counted within 1.32 times the cation's usual distance to its three nearest anions, and their means are over the cations. The mean bond length averages each kind of bond's median. The formation energy is from the elements' crystals and molecules, whose runs had their own cutoff and k-meshes, with no correction. The electrons' responses are plain r²SCAN's. The spectrum is of independent electrons on a finer mesh, with the empty bands raised by HSE06's shift. Tauc's line is fitted where α is 30,000 to 200,000 per cm, and no gap is given where it ends well below the cells' lowest transitions. The index is at 633 nm, from ε∞ in a finite field, with that spectrum's dispersion.", "check_against_measurements": {"summary": "Against measurements on dense films and bulk glasses of oxides and oxynitrides, this method's mean error, and its root-mean-square error in a change, were: density 1% low and 5% (45 cases); Young's modulus 18% low and 21% (29 cases); index 1% high and 3% (34 cases); dielectric constant κ 3% low and 37% (76 cases); Tauc gap 13% low and 23% (31 cases, and 1 with no value). Over amorphous materials of all sorts, they were 1% high and 2% for 50 bond lengths, and 1% high and 13% for 53 coordination numbers. No formation energy or thermal conductivity was compared.", "properties": {"density": {"bar": "met", "least_change_taken_as_resolved": "12%"}, "Young's modulus": {"bar": "missed, with an error in a change of 21% (23% among films), against a bar of 11% and 64% for predicting no change", "least_change_taken_as_resolved": "26%"}, "refractive index": {"bar": "missed, with an error in a change of 4.1% among films, against a bar of 3.5% and 19% for predicting no change", "least_change_taken_as_resolved": "7%"}, "dielectric constant κ": {"bar": "missed, with an error in a change of 37% (45% among films), against a bar of 15% and 90% for predicting no change", "least_change_taken_as_resolved": "57%"}, "Tauc gap": {"bar": "missed, with an error in a change of 23%, against a bar of 9% and 39% for predicting no change", "least_change_taken_as_resolved": "26%"}, "mean bond length": {"bar": "missed, with an error in a change of 2.7% among films, against a bar of 2% and 22% for predicting no change", "least_change_taken_as_resolved": "4%"}, "mean coordination number": {"bar": "missed, with an error in a change of 13% (15% among films), against a bar of 10% and 69% for predicting no change", "least_change_taken_as_resolved": "17%"}}}, "atoms_in_the_cell": {"Hf": 20, "N": 4, "O": 62, "Si": 14}, "density_g_per_cm3": 6.532, "youngs_modulus_gpa": 130.043, "mean_coordination": 5.324, "mean_bond_length_angstrom": 1.957, "formation_energy_ev_per_atom": -3.232, "bulk_modulus_gpa": 98.187, "shear_modulus_gpa": 50.827, "failures": [], "structure_from_the_learned_potential": {"cubic_cell_side_angstrom": 10.86, "positions_angstrom": {"Hf": [[9.848, 9.354, 10.319], [1.501, 2.543, 6.944], [0.602, 8.439, 2.383], [6.433, 1.73, 7.479], [3.658, 10.604, 6.054], [4.285, 9.722, 9.381], [4.776, 5.62, 3.649], [7.655, 6.996, 10.083], [9.31, 0.12, 7.739], [5.641, 0.193, 2.955], [7.954, 1.762, 0.156], [3.326, 2.585, 3.793], [0.731, 2.173, 10.519], [0.186, 8.599, 6.397], [4.495, 4.57, 6.834], [2.141, 7.29, 10.507], [1.616, 4.834, 2.013], [3.864, 1.972, 9.619], [7.595, 8.41, 2.474], [8.739, 0.608, 4.692]], "N": [[2.364, 4.393, 7.018], [3.596, 4.184, 2.414], [5.005, 3.209, 8.28], [5.101, 3.435, 10.83]], "O": [[1.793, 9.805, 6.712], [5.346, 2.053, 3.868], [2.964, 0.363, 8.299], [2.554, 1.587, 5.484], [9.628, 9.943, 5.916], [9.949, 4.93, 3.864], [7.831, 2.189, 4.017], [6.403, 3.293, 6.019], [1.429, 6.756, 1.825], [8.84, 0.252, 9.727], [0.778, 0.167, 9.962], [10.817, 9.411, 8.307], [6.619, 5.374, 9.345], [7.55, 10.177, 3.59], [3.972, 4.08, 4.908], [10.228, 9.965, 1.817], [5.529, 5.949, 5.74], [1.773, 7.027, 6.553], [1.276, 1.009, 1.612], [1.423, 5.502, 4.323], [1.153, 8.212, 4.393], [6.977, 8.052, 6.498], [4.09, 8.147, 10.813], [7.25, 2.696, 9.295], [7.236, 10.433, 7.512], [10.02, 3.148, 9.724], [1.394, 6.327, 8.986], [8.821, 8.221, 9.048], [6.399, 4.442, 3.536], [8.027, 5.968, 5.221], [4.763, 9.355, 7.338], [2.649, 2.779, 0.431], [10.395, 0.889, 3.681], [5.039, 1.036, 6.417], [2.834, 5.314, 0.248], [6.444, 7.379, 3.85], [1.942, 2.567, 8.967], [3.892, 6.167, 8.0], [3.658, 0.898, 2.503], [8.471, 1.483, 6.562], [6.504, 7.101, 0.972], [3.54, 6.977, 4.573], [10.215, 6.934, 5.736], [6.169, 8.516, 9.146], [0.048, 3.37, 5.833], [2.343, 9.022, 9.202], [0.352, 0.902, 7.607], [1.217, 3.274, 3.436], [4.545, 10.139, 4.4], [0.153, 4.115, 0.86], [8.289, 3.623, 0.767], [3.463, 0.149, 0.073], [5.629, 9.216, 1.885], [5.364, 0.628, 9.218], [4.241, 6.798, 2.115], [8.465, 8.504, 0.681], [9.347, 7.485, 3.268], [9.838, 1.522, 1.023], [9.215, 5.786, 10.492], [2.217, 9.518, 2.003], [0.479, 8.244, 0.22], [6.704, 0.933, 1.368]], "Si": [[6.744, 6.905, 5.396], [6.065, 3.872, 9.514], [10.606, 0.655, 2.119], [2.313, 5.913, 7.722], [3.768, 4.022, 0.727], [9.562, 4.269, 0.005], [0.381, 4.18, 4.519], [9.396, 6.342, 4.495], [6.377, 9.058, 7.612], [2.038, 6.905, 4.93], [5.049, 7.808, 1.232], [1.438, 10.407, 8.444], [2.674, 0.113, 1.484], [6.549, 3.106, 4.398]]}}, "structure_relaxed_by_dft": {"cubic_cell_side_angstrom": 10.84, "positions_angstrom": {"Hf": [[9.845, 9.363, 10.312], [1.472, 2.527, 6.923], [0.583, 8.422, 2.377], [6.434, 1.724, 7.47], [3.645, 10.581, 6.039], [4.273, 9.706, 9.367], [4.766, 5.607, 3.654], [7.642, 7.015, 10.055], [9.278, 0.084, 7.735], [5.651, 0.197, 2.954], [7.935, 1.778, 0.143], [3.326, 2.563, 3.798], [0.728, 2.184, 10.501], [0.186, 8.56, 6.405], [4.492, 4.564, 6.829], [2.132, 7.264, 10.484], [1.613, 4.833, 2.024], [3.851, 1.974, 9.59], [7.572, 8.395, 2.459], [8.732, 0.587, 4.693]], "N": [[2.359, 4.37, 6.987], [3.59, 4.166, 2.419], [4.992, 3.205, 8.274], [5.117, 3.431, 10.823]], "O": [[1.786, 9.777, 6.7], [5.341, 2.051, 3.865], [2.963, 0.355, 8.285], [2.537, 1.572, 5.478], [9.613, 9.904, 5.902], [9.95, 4.929, 3.808], [7.823, 2.164, 4.008], [6.399, 3.283, 6.012], [1.419, 6.748, 1.809], [8.815, 0.27, 9.718], [0.772, 0.161, 9.949], [10.796, 9.388, 8.305], [6.612, 5.383, 9.312], [7.539, 10.146, 3.591], [3.966, 4.065, 4.907], [10.215, 9.96, 1.786], [5.53, 5.942, 5.753], [1.764, 7.006, 6.554], [1.28, 1.023, 1.599], [1.43, 5.493, 4.303], [1.155, 8.204, 4.385], [6.978, 8.042, 6.482], [4.067, 8.136, 10.801], [7.242, 2.701, 9.26], [7.207, 10.416, 7.5], [10.005, 3.165, 9.692], [1.357, 6.295, 8.977], [8.787, 8.26, 9.004], [6.396, 4.441, 3.533], [8.024, 5.951, 5.204], [4.747, 9.335, 7.317], [2.661, 2.774, 0.416], [10.388, 0.881, 3.677], [5.01, 1.046, 6.426], [2.84, 5.309, 0.254], [6.437, 7.355, 3.835], [1.927, 2.55, 8.942], [3.867, 6.149, 8.013], [3.664, 0.896, 2.498], [8.462, 1.461, 6.555], [6.482, 7.1, 0.969], [3.548, 6.959, 4.599], [10.222, 6.893, 5.711], [6.145, 8.498, 9.132], [0.017, 3.371, 5.823], [2.339, 8.995, 9.18], [0.34, 0.89, 7.591], [1.229, 3.262, 3.435], [4.551, 10.123, 4.398], [0.163, 4.109, 0.851], [8.278, 3.638, 0.761], [3.454, 0.143, 0.067], [5.601, 9.21, 1.886], [5.357, 0.628, 9.203], [4.219, 6.787, 2.126], [8.463, 8.477, 0.673], [9.336, 7.487, 3.256], [9.816, 1.541, 1.02], [9.209, 5.809, 10.47], [2.206, 9.505, 2.018], [0.478, 8.233, 0.222], [6.713, 0.916, 1.369]], "Si": [[6.741, 6.889, 5.383], [6.055, 3.88, 9.493], [10.59, 0.67, 2.108], [2.289, 5.879, 7.717], [3.78, 4.012, 0.734], [9.552, 4.287, 10.837], [0.379, 4.172, 4.509], [9.387, 6.328, 4.467], [6.356, 9.035, 7.594], [2.036, 6.898, 4.93], [5.022, 7.8, 1.241], [1.431, 10.381, 8.427], [2.673, 0.111, 1.483], [6.548, 3.099, 4.39]]}}, "run_times": ["melt and quench on the learned potential PET-MAD-S 1.6 (with VASP's single points, to correct its pressure), 6 runs (97 to 103 atoms): 8,288 to 8,745 s each on 4 vCPUs (AMD EPYC).", "r²SCAN+rVV10 relaxation in VASP, 6 runs (97 to 103 atoms): 255 to 642 s each on 16 vCPUs (AMD EPYC, Intel Xeon).", "r²SCAN response to a field in VASP, 4 runs (100 to 103 atoms): 965 to 2,135 s each on 16 vCPUs (AMD EPYC, Intel Xeon).", "r²SCAN+rVV10 force constants in VASP, 4 runs (100 to 103 atoms): 779 to 1,253 s each on 16 vCPUs (AMD EPYC).", "r²SCAN+rVV10 elastic constants in VASP, 6 runs (97 to 103 atoms): 756 to 2,100 s each on 16 vCPUs (AMD EPYC, Intel Xeon).", "HSE06 levels in VASP, 4 runs (100 to 103 atoms): 124 to 322 s each on 16 vCPUs (Intel Xeon).", "r²SCAN optical spectrum in VASP, 4 runs (100 to 103 atoms): 471 to 1,011 s each on 16 vCPUs (AMD EPYC, Intel Xeon)."]}